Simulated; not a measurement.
{"film": "amorphous SiOₓ with x = 1.5", "guest": "Pt", "method": "Plane-wave PAW DFT in our DFT code, at Γ, in fixed periodic cells with one added atom of the guest. Many starts were proposed by a learned potential, and r²SCAN found every structure here, with a cutoff of 330 eV, coarse grids and a held total spin. Energies are single points at those structures, with a free spin and the program's search for lower electronic states, in r²SCAN, r²SCAN+rVV10 and PBEsol at 570 eV, and in HSE06 and DD-PBE0 at 510 eV. (The cutoffs are smooth, and the program's warnings quote their upper ends, 10% higher.) Another method may prefer another site, spin or path than r²SCAN's. DD-PBE0 is PBE0 with 1/ε∞ of exact exchange, here 0.39. A full shell with a wide gap was tested for a magnetic state only in r²SCAN. There is no spin–orbit coupling, and no thermal or zero-point term. A cell's highest filled and lowest empty Kohn–Sham levels are given where they lie at the guest, shifted for its images, which can put them outside the gap.", "cells": "The film is modelled by 5 periodic cells, with no surface, which were chosen from 12 for a low energy and a wide gap. Each was built from chosen groups, with no dangling bond, by Wooten, Winer and Weaire's bond switching on our own rough springs, at a chosen 2.2 g/cm³, so its chemistry is assumed, and a deposited film has more defects. The learned potential PET-MAD-S 1.6 then relaxed each, with or without a brief anneal, and kept whichever of 60 or more local disturbances lowered it, and r²SCAN+rVV10 relaxed it to zero stress. This record uses 2 of them.", "check_against_measurements": "We found no measured energy of solution or charge level to check these against. Ten ions' bonds in silica, two silicate glasses and As₂Se₃ were a mean of 3.7% from those in X-ray absorption, and mostly too long, which missed our mark of 3%. The measured ions have compensating charges nearby, which these lack, and six are in a glass of another composition.", "known_errors": "Cells scatter by a median 0.14 eV, and in 10 trials another seed's first search moved the stablest energy by a mean of 0.15 eV (each about 6% of a typical one), and at worst by 0.65 eV. In cells four times as large, 9 energies at charge +1 moved by a mean of 0.02 eV (about 1%), 16 at +2 by 0.10 eV (2%), and 10 at higher charges by 0.25 eV (5%), and at worst by 0.53 eV. About a tenth of charged sites have a potential that is centred away from the guest, and can be further off. VASP's r²SCAN, at the same structures, differed from 21 energies of solution by a mean of 0.04 eV (1.5%). A search twice as hard found a site over 0.1 eV lower for 16 of 81 charges, and ended that much higher for 3. Real films have rarer and deeper sites, and other defects, than a few small cells do, and their density may differ.", "film_alone": {"atoms_in_a_cell": {"Si": 44, "O": 66}, "density_g_per_cm3": 2.22, "r²SCAN_permittivity_at_Γ_as_a_median_of_three_cells": {"static": 4.45, "optical": 2.58}, "gap_at_Γ_eV": {"r²SCAN": 3.25, "r²SCAN+rVV10": 3.2, "PBEsol": 2.83, "HSE06": 4.02, "DD-PBE0": 5.84}}, "definitions": "An energy of solution is that of moving one atom from its own crystal (fcc Pt, relaxed in each semilocal method on a dense mesh), or from the vacuum, to the lowest site found in a cell. Any electrons go to or from the middle of that method's gap. A real contact sets another Fermi level, and each eV higher adds the charge × 1 eV, so a negative energy needn't mean that the metal dissolves. A charge is the whole cell's, and needn't be the guest's oxidation state. Its images are corrected by Kumagai and Oba's scheme. Charges from −1 to +3 were tried. A learned potential relaxed over 100 starts in a cell, in its voids and its bonds, and at each charge r²SCAN relaxed the lowest few and some others. The guest replaces no atom, so a slow reaction with the film could end lower. A charge has values only if r²SCAN leaves no loose electron, hole or spin in the film in at least half of the cells, though the film's own bonds may take up or give a pair of electrons. A level under 0 or over the gap lies in a band. Two of the film's atoms count as bonded up to 0.33 Å over their covalent radii's sum, unless both are Si, Ge, B or P and they share two or more N, O or C neighbours. A bond is listed as broken or made only if their distance also changes by over 0.5 Å, and a metal's contacts with metals, Si or Ge aren't listed.", "stablest_charge_at_mid-gap": {"r²SCAN": "0", "r²SCAN+rVV10": "0", "PBEsol": "0", "HSE06": "0", "DD-PBE0": "0"}, "its_mean_energy_of_solution_eV": {"from_its_crystal": {"r²SCAN": 0.63, "r²SCAN+rVV10": 0.67, "PBEsol": 0.77}, "from_the_free_atom": {"r²SCAN": -5.04, "r²SCAN+rVV10": -5.44, "PBEsol": -5.64, "HSE06": -4.27, "DD-PBE0": -4.06}}, "references'_moments_μB": {"the_free_atom": 2.0}, "mean_charge_levels_over_the_valence_edge_eV": {"r²SCAN": {"+2/+1": 0.02, "+1/0": 0.34, "0/−1": 2.58}, "r²SCAN+rVV10": {"+2/+1": 0.0, "+1/0": 0.36, "0/−1": 2.55}, "PBEsol": {"+2/+1": -0.08, "+1/0": 0.28, "0/−1": 2.36}, "HSE06": {"+2/+1": 0.53, "+1/0": 0.73, "0/−1": 3.13}, "DD-PBE0": {"+2/+1": 1.48, "+1/0": 1.66, "0/−1": 4.17}}, "methods_agree_on": {"the_stablest_charge": true, "the_sign_from_its_crystal": true, "the_sign_from_the_free_atom": true}, "by_charge": {"−1": {"mean_from_its_crystal_eV": {"r²SCAN": 1.58, "r²SCAN+rVV10": 1.62, "PBEsol": 1.72}, "mean_from_the_free_atom_eV": {"r²SCAN": -4.09, "r²SCAN+rVV10": -4.49, "PBEsol": -4.7, "HSE06": -3.15, "DD-PBE0": -2.81}, "r²SCAN_lowest_sites": {"cell 1": {"from_its_crystal_eV": 1.87, "charge_correction_in_that_eV": 0.39, "film's_bonds_changed": {"broken": {"Si–Si": 4, "Si–O": 1}, "made": {"Si–O": 1, "Si–Si": 2}}, "neighbours_Å": "Si 2.26, Si 2.31, Si 2.32, Si 2.35, Si 2.43", "cell's_moment_μB": 1.0, "guest's_Hirshfeld_moment_μB": 0.26, "highest_filled_level": {"over_the_film's_valence_edge_eV": 3.05, "share_on_the_guest": 0.28}, "lowest_empty_level": {"over_the_film's_valence_edge_eV": 3.72, "share_on_the_guest": 0.26}, "atoms_within_3.6_Å_of_the_guest_xyz": "Si 2.21 0.19 -0.41; Si -1.53 -1.64 0.56; Si -1.77 1.44 0.45; Si 0.17 -1.96 -1.29; Si 0.16 2.42 -0.15; O -0.80 -2.87 -0.30; O -2.97 1.58 -0.67; O -0.42 -1.90 -2.83; O -3.08 -1.58 -0.09; O 2.92 0.73 -1.78; O 1.56 -2.79 -1.46; O -1.90 -2.12 2.11; O 3.52 -0.31 0.44; O -2.43 1.79 1.93"}, "cell 2": {"from_its_crystal_eV": 1.28, "charge_correction_in_that_eV": 0.39, "film's_bonds_changed": {"broken": {"Si–Si": 3}}, "neighbours_Å": "Si 2.20, Si 2.29, Si 2.32, Si 2.34", "cell's_moment_μB": 1.0, "guest's_Hirshfeld_moment_μB": 0.11, "highest_filled_level": {"over_the_film's_valence_edge_eV": 2.32, "share_on_the_guest": 0.13}, "lowest_empty_level": {"over_the_film's_valence_edge_eV": 3.34, "share_on_the_guest": 0.18}, "atoms_within_3.6_Å_of_the_guest_xyz": "Si 1.31 -1.67 -0.60; Si -0.08 1.30 -1.88; Si -2.15 0.58 0.67; Si 0.74 -0.37 2.19; O -1.99 -2.45 -0.90; O 0.66 -3.16 -0.65; O -0.74 0.57 -3.21; O -2.31 0.74 2.32; O -3.32 -0.58 0.29; O -0.85 2.78 -1.75; O 2.84 1.79 0.75; Si 2.73 0.86 2.10; O 2.89 -1.94 -0.71"}}}, "0": {"mean_from_its_crystal_eV": {"r²SCAN": 0.63, "r²SCAN+rVV10": 0.67, "PBEsol": 0.77}, "mean_from_the_free_atom_eV": {"r²SCAN": -5.04, "r²SCAN+rVV10": -5.44, "PBEsol": -5.64, "HSE06": -4.27, "DD-PBE0": -4.06}, "r²SCAN_lowest_sites": {"cell 1": {"from_its_crystal_eV": 0.68, "film's_bonds_changed": {"broken": {"Si–Si": 4, "Si–O": 1}, "made": {"Si–O": 1, "Si–Si": 1}}, "neighbours_Å": "Si 2.28, Si 2.34, Si 2.36, Si 2.36, Si 2.45", "cell's_moment_μB": 0, "highest_filled_level": {"over_the_film's_valence_edge_eV": 0.36, "share_on_the_guest": 0.1}, "lowest_empty_level": {"over_the_film's_valence_edge_eV": 2.84, "share_on_the_guest": 0.28}, "atoms_within_3.6_Å_of_the_guest_xyz": "Si 2.21 0.26 -0.51; Si -1.65 -1.58 0.50; Si 0.18 -2.01 -1.22; Si -1.71 1.54 0.50; Si 0.30 2.43 -0.04; O -0.85 -2.85 -0.25; O -0.39 -1.74 -2.72; O -2.84 1.66 -0.69; O 3.41 -0.22 0.46; O -1.99 -1.95 2.07; O -3.15 -1.55 -0.19; O 1.53 -2.88 -1.38; O 2.92 0.75 -1.88; O -2.38 1.85 1.96"}, "cell 2": {"from_its_crystal_eV": 0.57, "film's_bonds_changed": {"broken": {"Si–Si": 3}}, "neighbours_Å": "Si 2.21, Si 2.21, Si 2.35, Si 2.38", "cell's_moment_μB": 0, "highest_filled_level": {"over_the_film's_valence_edge_eV": 0.13, "share_on_the_guest": 0.17}, "lowest_empty_level": {"over_the_film's_valence_edge_eV": 2.34, "share_on_the_guest": 0.19}, "atoms_within_3.6_Å_of_the_guest_xyz": "Si 1.36 -1.66 -0.53; Si -0.46 1.18 -1.82; Si 0.70 -0.37 2.22; Si -2.21 0.58 0.68; O 0.65 -3.08 -0.76; O -2.00 -2.42 -0.94; O 2.77 1.79 0.66; O -2.34 0.79 2.31; O -0.93 0.53 -3.21; O -0.74 2.77 -1.79; O -3.33 -0.59 0.28; Si 2.69 0.87 2.02; O 2.92 -1.90 -0.71"}}}, "+1": {"mean_from_its_crystal_eV": {"r²SCAN": 1.91, "r²SCAN+rVV10": 1.92, "PBEsol": 1.9}, "mean_from_the_free_atom_eV": {"r²SCAN": -3.76, "r²SCAN+rVV10": -4.19, "PBEsol": -4.51, "HSE06": -2.99, "DD-PBE0": -2.8}, "r²SCAN_lowest_sites": {"cell 1": {"from_its_crystal_eV": 1.85, "charge_correction_in_that_eV": 0.29, "film's_bonds_changed": {"broken": {"Si–Si": 3, "Si–O": 1}, "made": {"Si–O": 3}}, "neighbours_Å": "Si 2.17, Si 2.32, Si 2.35, Si 2.42, O 2.58", "cell's_moment_μB": 1.0, "guest's_Hirshfeld_moment_μB": 0.31, "highest_filled_level": {"over_the_film's_valence_edge_eV": 0.4, "share_on_the_guest": 0.29}, "lowest_empty_level": {"over_the_film's_valence_edge_eV": 1.17, "share_on_the_guest": 0.28}, "atoms_within_3.6_Å_of_the_guest_xyz": "Si -1.88 -0.78 -0.73; Si -0.64 1.96 -1.06; Si 1.52 -1.41 -1.12; Si 0.09 -1.67 1.75; O 1.46 1.32 1.66; Si 0.71 0.31 2.74; O 0.64 2.73 -1.64; O -1.89 -1.77 -1.98; O 0.73 -2.27 -2.27; O -1.47 2.96 0.00; O 2.68 -0.56 -1.86; O -2.94 -1.42 0.55; O -1.70 1.78 -2.33; O 2.30 -2.57 -0.25; O -3.33 0.16 -1.16"}, "cell 2": {"from_its_crystal_eV": 1.97, "charge_correction_in_that_eV": 0.29, "film's_bonds_changed": {"broken": {"Si–Si": 3}}, "neighbours_Å": "Si 2.27, Si 2.31, Si 2.37, Si 2.38, Si 2.52", "cell's_moment_μB": 1.0, "guest's_Hirshfeld_moment_μB": 0.11, "highest_filled_level": {"over_the_film's_valence_edge_eV": -0.5, "share_on_the_guest": 0.11}, "lowest_empty_level": {"over_the_film's_valence_edge_eV": 0.24, "share_on_the_guest": 0.12}, "atoms_within_3.6_Å_of_the_guest_xyz": "Si -0.22 0.89 -2.07; Si 1.83 -0.64 1.26; Si -2.30 0.58 0.05; Si 1.65 -1.41 -0.97; Si -0.98 0.30 2.30; O -2.43 0.80 1.68; O -3.09 -0.70 -0.56; O 0.90 -2.70 -1.54; O -0.09 2.49 -2.21; O -0.59 0.20 -3.47; O 1.97 -1.69 2.47; O -0.04 -3.17 1.70"}}}, "+2": {"mean_from_its_crystal_eV": {"r²SCAN": 3.51, "r²SCAN+rVV10": 3.51, "PBEsol": 3.4}, "mean_from_the_free_atom_eV": {"r²SCAN": -2.15, "r²SCAN+rVV10": -2.6, "PBEsol": -3.01, "HSE06": -1.5, "DD-PBE0": -1.36}, "r²SCAN_lowest_sites": {"cell 1": {"from_its_crystal_eV": 3.18, "charge_correction_in_that_eV": 1.26, "film's_bonds_changed": {"broken": {"Si–Si": 3, "Si–O": 1}, "made": {"Si–O": 3}}, "neighbours_Å": "Si 2.19, Si 2.37, Si 2.40, Si 2.41, O 2.57", "cell's_moment_μB": 0, "lowest_empty_level": {"over_the_film's_valence_edge_eV": 0.24, "share_on_the_guest": 0.25}, "atoms_within_3.6_Å_of_the_guest_xyz": "Si -1.91 -0.75 -0.78; Si -0.75 2.05 -0.92; Si 1.45 -1.61 -1.01; Si 0.15 -1.67 1.72; O 1.47 1.28 1.68; Si 0.74 0.31 2.79; O 0.66 2.60 -1.44; O 2.54 -0.62 -1.66; O -2.88 -1.35 0.58; O 0.63 -2.37 -2.18; O -1.95 -1.76 -2.00; O -1.55 3.01 0.15; O -1.75 1.90 -2.22; O -3.33 0.22 -1.10; O 2.27 -2.76 -0.19"}, "cell 2": {"from_its_crystal_eV": 3.85, "charge_correction_in_that_eV": 1.27, "film's_bonds_changed": {"broken": {"Si–Si": 1}}, "neighbours_Å": "Si 2.25, Si 2.26, Si 2.29, Si 2.43, Si 2.67", "cell's_moment_μB": 0, "lowest_empty_level": {"over_the_film's_valence_edge_eV": -0.12, "share_on_the_guest": 0.17}, "atoms_within_3.6_Å_of_the_guest_xyz": "Si 1.61 -0.23 1.55; Si 1.46 -1.31 -1.12; Si -0.51 1.08 -1.95; Si -2.31 0.77 0.04; Si -1.04 0.49 2.41; O -2.40 1.05 1.66; O -3.15 -0.51 -0.49; O 0.88 -2.68 -1.65; O -0.18 2.65 -2.02; O -0.04 -2.94 1.72; O -1.78 -2.34 -1.74; O -0.84 0.39 -3.35; O 2.01 -1.49 2.43; O 2.95 -1.06 -1.55"}}}}, "charges_with_no_value": {"+3": "In r²SCAN a hole lies in the film, or in a new bond between its anions, in most or all of the cells."}, "doubts": ["Some of these results are doubtful; see the notes after them."], "notes_on_the_results": {"doubts": ["At charge −1 in cell 1, the film ends 0.75 eV lower in r²SCAN once the guest is taken out again, and that gain isn't counted.", "At charge 0 in cell 1, the film ends 0.75 eV lower in r²SCAN once the guest is taken out again, and that gain isn't counted.", "At charge +1 in cell 1, a site that was lower only by the film's own settling was passed over.", "At charge +1 in cell 1, the film ends 0.16 eV lower in r²SCAN once the guest is taken out again, and that gain isn't counted.", "At charge +2 in cell 1, the film ends 0.16 eV lower in r²SCAN once the guest is taken out again, and that gain isn't counted."]}, "run_times": ["the guest's starting places, by geometry alone, 2 runs: 10 to 18 s each on 4 vCPUs (AMD EPYC 9755).", "relaxations with a learned potential, and not DFT, 20 runs (111 atoms): 3 to 27 s each on one shared H100.", "relaxations at each charge, in r²SCAN at the searches' cutoff, in our DFT code, 2 runs (111 atoms): 152 to 173 s each on one H100.", "single points in r²SCAN, then r²SCAN+rVV10, then PBEsol, with the search for lower states, in our DFT code, 10 runs (110 to 111 atoms): 56 to 398 s each on 8 vCPUs (AMD EPYC, AMD EPYC 9755).", "single points in HSE06, then DD-PBE0, with the search for lower states, in our DFT code, 2 runs (110 atoms): 13 to 14 s each on one H200.", "relaxations at each charge, in r²SCAN at the searches' cutoff, in our DFT code (111 atoms): 782 s on 4 vCPUs (AMD EPYC 9755).", "relaxations of the film with the guest taken out, in r²SCAN at the searches' cutoff, in our DFT code, 4 runs (110 atoms): 119 to 488 s each on 4 vCPUs (AMD EPYC 9755).", "single points in r²SCAN, with the search for lower states, in our DFT code, 3 runs (110 atoms): 80 to 252 s each on 8 vCPUs (AMD EPYC 9755).", "single points in HSE06, then DD-PBE0, with the search for lower states, in our DFT code, 8 runs (111 atoms): 25 to 37 s each on one H100.", "the free atom in r²SCAN, in our DFT code (1 atoms): 597 s on 8 vCPUs (Intel Xeon).", "the free atom in r²SCAN+rVV10, in our DFT code (1 atoms): 1,055 s on 8 vCPUs (Intel Xeon).", "the free atom in PBEsol, in our DFT code (1 atoms): 42 s on 8 vCPUs (AMD EPYC).", "the free atom in HSE06, in our DFT code (1 atoms): 280 s on 8 vCPUs (Intel Xeon).", "the free atom in DD-PBE0, in our DFT code (1 atoms): 132 s on 8 vCPUs (AMD EPYC 9755).", "the guest's own crystal, relaxed in r²SCAN, in our DFT code (1 atoms): 18 s on 8 vCPUs (Intel Xeon).", "the guest's own crystal, relaxed in r²SCAN+rVV10, in our DFT code (1 atoms): 19 s on 8 vCPUs (Intel Xeon).", "the guest's own crystal, relaxed in PBEsol, in our DFT code (1 atoms): 13 s on 8 vCPUs (Intel Xeon)."]}